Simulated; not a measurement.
{"material": "amorphous Sb₁₁Te₅₀Se₃₉", "nominal_atomic_percent": {"Sb": 11.0, "Se": 39.0, "Te": 50.0}, "how_its_cells_were_made": "A learned potential (a NEP) cooled 6 melts of about 100 atoms (starting temperature 1200 K) at 0.7 K/ps, under 0.3 GPa, and another, PET-MAD, annealed them. VASP, in r²SCAN+rVV10 without spin, then relaxed each glass's atoms and volume at 0 K. The melts were cooled under a load, which was chosen to bring six trial glasses near their measured densities. So fast a quench leaves more disorder than a real glass has, and the composition may really crystallise or unmix.", "cells": 6, "density": {"method": "The volume that VASP's r²SCAN+rVV10 gave after the learned potential's quench.", "known_error": "It was about 4% under the measured density in 32 chalcogenide glasses and films.", "g_per_cm3": 5.39}, "thermal_conductivity": {"method": "Calculated by the harmonic theory of Allen and Feldman, in r²SCAN+rVV10 without spin, by our plane-wave PAW DFT code. That relaxed each cell's atoms again at its volume, to 0.003 eV/Å, and found its force constants by perturbation theory, at 300 eV and Γ. They were interpolated to 4×4×4 wavevectors, with the long-ranged forces of the Born charges. Those forces are left out in cells 1, 2, 3, 4 and 6, and the levels there are smeared by 0.05 eV. A mode's diffusivity sums its couplings to the others by the heat flux, and we gave that sum's delta function a Gaussian's standard deviation of 0.28 to 0.3 meV, which is four spacings of the lower half of the modes. The modes have Bose–Einstein statistics, and the structure is frozen at every temperature. Anharmonicity, the long free paths of sound waves, any electrons' heat and a film's interfaces are left out.", "known_error": "It usually reads low, and it failed its check on changes. For about 35 chalcogenide glasses and films at room temperature, it gave a median of about 0.75 of the measured value, and 0.6 to 1.15 for eight in ten. Most bulk selenides read about 0.7, as did Ge₂Sb₂Te₅, the best-measured film, while one laboratory's films and two Te-rich glasses mostly read high. It followed the changes among bulk Ge–Ga–Se glasses, but among like tellurides it did worse than assuming none. Other temperatures are unchecked, and many such glasses soften or crystallise below 600 K.", "numerical_tests": "In tests on about ten chalcogenide cells, another k-point moved the value at 300 K by up to 4%, and the recommended 500 eV by about 1% at most. Leaving out the Born charges' forces lowered it by 2 to 6%. VASP's force constants, with our own sum, gave 7% more in one cell. Twice the atoms moved GeSe₂'s by −1 ± 3%.", "cautions": ["Some of these results are doubtful; see the notes after them."], "at_300_k_w_per_m_k": 0.151, "its_standard_error_over_the_cells": 0.005, "by_cell_at_300_k_w_per_m_k": {"1": 0.165, "2": 0.142, "3": 0.139, "4": 0.142, "5": 0.15, "6": 0.166}, "thermal_diffusivity_at_300_k_mm2_per_s": 0.124, "by_temperature_w_per_m_k": {"100 K": 0.141, "150 K": 0.147, "200 K": 0.149, "250 K": 0.15, "300 K": 0.151, "400 K": 0.151, "500 K": 0.152, "600 K": 0.152}, "notes_on_the_results": {"cautions": ["In cells 5 and 6, some interpolated modes away from Γ are imaginary, and are left out.", "Cell 4: Its response to a field was very uneven, or off by over 10% by the program's estimate, so it was run again without the field."]}}, "minimum_thermal_conductivity": {"method": "Cahill and Pohl's formula, for comparison, with the speeds of sound from Voigt's averages of VASP's r²SCAN+rVV10 elastic constants. For those a learned potential proposed how the ions follow a strain.", "known_error": "It reads high. For about 35 chalcogenides, the value at 300 K was a median 1.3 times the measured one, and 1.1 to 2.1 for eight in ten. Such cells' Young's moduli average about 14% under the measured ones, so the speeds are probably a little low.", "longitudinal_and_transverse_speeds_km_per_s": [2.18, 1.15], "at_300_k_w_per_m_k": 0.24, "at_high_temperature_w_per_m_k": 0.24}, "thermodynamics": {"method": "Our harmonic sums over the same r²SCAN+rVV10 modes of our DFT code, at constant volume.", "known_error": "They weren't checked against measurements. They leave out anharmonicity, expansion, the glass transition and the configurational entropy.", "heat_capacity_j_per_g_k": {"100 K": 0.188, "150 K": 0.209, "200 K": 0.218, "250 K": 0.222, "300 K": 0.225, "400 K": 0.227, "500 K": 0.229, "600 K": 0.229}, "vibrational_entropy_at_300_k_j_per_k_and_mole_of_atoms": 48.6, "zero_point_energy_mev_per_atom": 18.9}, "vibrations": {"method": "Our sums over the same harmonic r²SCAN+rVV10 modes and Allen–Feldman diffusivities of our DFT code, with the cells pooled. A participation ratio is 1 where all atoms share a mode's energy equally.", "known_error": "They weren't checked against measurements. In four cells of various glasses, VASP's wavenumbers agreed within about 5 cm⁻¹ (root mean square). So small a cell describes the lowest band poorly, and overstates a localised mode's participation ratio.", "columns": ["per cent of the modes", "their mean diffusivity in mm²/s", "per cent of the conductivity at 300 K", "their mean participation ratio at Γ", "per cent of the infrared intensity at Γ, by the Born charges of cell 5"], "by_wavenumber_per_cm": {"0 to 20": [3.9, 0.46, 14.7, 0.45, 1.7], "20 to 40": [12.4, 0.264, 27.0, 0.49, 5.7], "40 to 60": [15.1, 0.185, 23.0, 0.49, 8.8], "60 to 80": [14.2, 0.135, 15.7, 0.44, 10.3], "80 to 100": [12.1, 0.092, 9.1, 0.35, 13.5], "100 to 120": [7.8, 0.064, 4.1, 0.25, 13.0], "120 to 140": [5.4, 0.038, 1.7, 0.13, 11.3], "140 to 160": [6.5, 0.03, 1.5, 0.12, 10.0], "160 to 180": [7.1, 0.026, 1.4, 0.12, 9.9], "180 to 200": [5.9, 0.02, 0.9, 0.1, 9.0], "200 to 220": [6.3, 0.015, 0.7, 0.09, 4.3], "220 to 240": [2.6, 0.005, 0.1, 0.04, 1.7], "240 to 260": [0.4, 0.001, 0.0, 0.03, 0.7], "260 to 280": [0.2, 0.0, 0.0, 0.02, 0.0]}}, "run_times": ["r²SCAN+rVV10 relaxation, perturbation theory and Allen–Feldman sums in our DFT code, 5 runs (97 to 103 atoms): 1,167 to 3,372 s each on 16 vCPUs (AMD EPYC).", "r²SCAN+rVV10 relaxation, perturbation theory with a field and Allen–Feldman sums in our DFT code, 2 runs (97 to 103 atoms): 1,133 to 4,212 s each on 16 vCPUs (AMD EPYC)."]}